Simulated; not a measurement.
{"formula": "Ca2IrZn3", "space_group": "P6_3/mmc", "property": "Bader charges", "method": {"name": "r²SCAN, with Bader's analysis of the density", "program": "our DFT code", "known_error": "In our tests on over 100 crystals, our DFT code's and VASP's mean charges of an element differed by 0.01 e in the median, and by about 0.3 e at most, in perchlorates, where our DFT code's match a calculation with all the electrons."}, "notes": ["A Bader charge is not an oxidation state: in a salt it's usually smaller, and in an alloy it also counts how the atoms share the space.", "Our own script averages the atoms' charges, and gives any maximum of the density on a bond between two like atoms of a non-metal or metalloid to those atoms.", "Electrons between the atoms, as in an electride, count as an atom's unless the density has a maximum there.", "The values leave out spin–orbit coupling."], "structure": {"cell": {"a": 5.362, "c": 8.932}, "sites": [["Ca", "4f", "1/3", "2/3", 0.052], ["Ir", "2a", 0, 0, 0], ["Zn", "6h", 0.8388, 0.6776, 0.25]], "relaxed_in": "r²SCAN", "starting_structure": "a calculated one from the Alexandria database"}, "values": {"mean_charges_e": {"Ca": 1.32, "Ir": -1.69, "Zn": -0.31}, "mean_basin_volumes_Å3": {"Ca": 13.7, "Ir": 27.9, "Zn": 18.7}}, "ground_state": {"method": "r²SCAN", "program": "our DFT code", "energy_above_hull_meV_per_atom": 0, "magnetic_order": "none"}, "run_times": {"this_property": ["Our DFT code, r²SCAN single point with Bader charges (12 atoms, 486 k-points): 29 s on 4 vCPUs (AMD EPYC)."]}}